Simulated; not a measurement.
{"formula": "BaAg8As4", "space_group": "I4/m", "property": "relaxed structure and formation energy", "method": {"name": "r²SCAN", "program": "dft", "known_error": "On compounds other than oxides and halides in our tests, it missed measured formation enthalpies by 0.06 eV per atom and volumes by 1.6% on average. Its competing phases and elements may have used any of our builds. Put on one zero, their energies agreed within 0.13 meV per atom in nine of ten, but about one magnetic run in fifty ended in another state."}, "notes": ["A learned potential took the relaxation's first steps, and DFT finished it. No distortion of lower symmetry was looked for, except any that an order of spins or orbitals brings, so the crystal may be unstable against one.", "The hull is built from a list of measured and predicted phases of these elements, in the same method. Most of those were relaxed by a learned potential and then loosely by DFT, which in a few left the potential's cell as it was.", "In our tests the cohesive energies of 22 transition metals missed by 0.4 eV per atom on average, and a compound carries its elements' errors in proportion.", "The states at the Fermi level are averaged over about 0.1 eV.", "A label such as Ag1 counts that element's sites, in the structure's order.", "The formation energy is relative to bcc Ba, fcc Ag and black As (not its usual form).", "Our list of phases has no other structure of this formula, so none was compared."], "structure": {"cell": {"a": 11.248, "c": 4.367}, "sites": [["Ba", "2a", 0, 0, 0], ["Ag", "8h", 0.0317, 0.3675, 0], ["Ag", "8h", 0.2079, 0.6836, 0], ["As", "8h", 0.2568, 0.438, 0]], "relaxed_in": "r²SCAN", "before_relaxation": {"source": "a guess, made by putting other elements into another crystal's structure, and relaxing or resizing it with learned potentials", "space_group": "I4/m", "cell": {"a": 11.271, "c": 4.328}, "sites": [["Ba", "2a", 0, 0, 0], ["Ag", "8h", 0.0293, 0.3666, 0], ["Ag", "8h", 0.2142, 0.6794, 0], ["As", "8h", 0.2568, 0.4394, 0]]}}, "values": {"formation_energy_eV_per_atom": -0.154, "energy_above_hull_meV_per_atom": 91, "cohesive_energy_eV_per_atom": 2.96, "band_gap_eV": 0.0, "states_at_fermi_level_per_eV_per_atom": 0.3, "unenhanced_sommerfeld_coefficient_mJ_per_K2_per_mol_of_atoms": 0.7, "density_g_per_cm3": 7.82, "volume_Å3_per_atom": 21.25, "magnetic_order": "none", "dimensions_of_bonding": 3, "is_polar": false, "nearest_neighbours_Å": {"Ag–As": 2.65, "Ba–As": 3.57}, "neighbours": {"Ba": "8 As at 3.57 Å [BaAs₈ cube]", "Ag1": "3 As (1 at 2.65 and 2 at 2.80 Å) and 8 Ag at 2.76 to 3.08 Å", "Ag2": "4 As (1 at 2.67, 1 at 2.82 and 2 at 2.85 Å) and 5 Ag (1 at 2.76, 2 at 2.81 and 2 at 2.90 Å) [AgAs₄ tetrahedron, angles 93 to 119°]", "As": "7 Ag at 2.65 to 2.85 Å and 2 Ba at 3.57 Å"}, "lowest_mixture_of_other_formulas": [{"formula": "Ag", "share_of_atoms": 0.615}, {"formula": "Ba3As14", "space_group": "P2_1/c", "share_of_atoms": 0.262, "formation_energy_eV_per_atom": -0.571, "structure_is_from": "the Materials Project"}, {"formula": "BaAs3", "space_group": "C2/m", "share_of_atoms": 0.123, "formation_energy_eV_per_atom": -0.78, "structure_is_from": "the Materials Project"}], "energy_above_that_mixture_meV_per_atom": 91}, "notes_on_the_results": {"notes": ["Through its 8 As, Ba shares faces with 2 Ba, edges with 16 Ag, and corners with 24 Ag. Through its 3 As, Ag1 shares edges with 1 Ba and 3 Ag, and corners with 4 Ba and 12 Ag (Ag–As–Ag 69 to 132°). Through its 4 As, Ag2 shares edges with 3 Ba and 5 Ag, and corners with 2 Ba and 14 Ag (Ag–As–Ag 87 to 177°).", "The relaxed crystal is itself among the listed phases, one built by analogy with a form of BaCu₈As₄.", "No lower state came from starting with parallel spins."]}, "run_times": {"relaxation_and_ground_state": ["The learned potential PET-MAD, first guess at the structure, which DFT may not use (13 atoms): 13 s on 4 vCPUs (AMD EPYC).", "r²SCAN single point, 2 runs (13 atoms): 10 s (160 k-points, light settings) and 11 s (48 k-points, spin-polarised) on 4 vCPUs (AMD EPYC).", "r²SCAN single point, 3 runs (13 atoms): from 6 s (160 k-points, spin-polarised, light settings) to 10 s (375 k-points) on 16 vCPUs, summing to 23 s.", "r²SCAN relaxation (13 atoms, 160 k-points, 6 steps): 16 s on 16 vCPUs (Intel Xeon).", "r²SCAN single point with band energies (13 atoms, 160 k-points, bands at 166 k-points): 29 s on 16 vCPUs (Intel Xeon).", "Together these used 20 vCPU-minutes."]}}